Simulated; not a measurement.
{"formula": "Ba2Au4Ge3Si", "space_group": "P-4m2", "property": "electric field gradients and quadrupole couplings", "method": {"name": "r²SCAN", "program": "dft", "known_error": "These runs use's own PAW data, which differ from the ground state's."}, "notes": ["The gradients are for atoms at rest. Vzz is the tensor's principal value of largest size. A coupling is the size of eQVzz/h, for the isotope's tabulated quadrupole moment Q (Stone, IAEA, INDC(NDS)-0833, 2021). A site's number counts its element's sites in the structure's order.", "Spin–orbit coupling is left out, which can move the gradients at and beside Au. In our tests it moved some heavy elements' by next to nothing, and Bi's in Bi₂Se₃ by over half."], "caution": "Some of these results are doubtful; see the notes after them.", "structure": {"cell": {"a": 4.605, "c": 10.57}, "sites": [["Ba", "2g", 0, 0.5, 0.2511], ["Au", "1a", 0, 0, 0], ["Au", "1b", 0.5, 0.5, 0], ["Au", "2g", 0, 0.5, 0.6161], ["Ge", "1c", 0.5, 0.5, 0.5], ["Ge", "2g", 0, 0.5, 0.871], ["Si", "1d", 0, 0, 0.5]], "relaxed_in": "r²SCAN", "starting_structure": "a calculated one from the Alexandria database"}, "values": {"sites": {"Ba": {"Vzz_1e21_V_per_m2": 1.53, "asymmetry": 0.34, "isotope": "137Ba", "quadrupole_coupling_size_MHz": 8.72, "highest_NQR_line_MHz": 4.44}, "Au1": {"Vzz_1e21_V_per_m2": -2.8, "asymmetry": 0.0, "Vzz_axis": "along c", "isotope": "197Au", "quadrupole_coupling_size_MHz": 37.0, "highest_NQR_line_MHz": 18.5}, "Au2": {"Vzz_1e21_V_per_m2": -2.95, "asymmetry": 0.0, "Vzz_axis": "along c", "isotope": "197Au", "quadrupole_coupling_size_MHz": 39.1, "highest_NQR_line_MHz": 19.5}, "Au3": {"Vzz_1e21_V_per_m2": -4.47, "asymmetry": 0.49, "Vzz_axis": "at right angles to c", "isotope": "197Au", "quadrupole_coupling_size_MHz": 59.2, "highest_NQR_line_MHz": 30.7}, "Ge1": {"Vzz_1e21_V_per_m2": -9.77, "asymmetry": 0.0, "isotope": "73Ge", "quadrupole_coupling_size_MHz": 46.3, "highest_NQR_line_MHz": 7.71}, "Ge2": {"Vzz_1e21_V_per_m2": 2.74, "asymmetry": 0.06, "isotope": "73Ge", "quadrupole_coupling_size_MHz": 13.0, "highest_NQR_line_MHz": 2.17}, "Si": {"Vzz_1e21_V_per_m2": -3.3, "asymmetry": 0.0}}}, "ground_state": {"method": "r²SCAN", "program": "dft", "energy_above_hull_meV_per_atom": 43, "magnetic_order": "none"}, "notes_on_the_results": {"notes": ["At Au1, a coarser mesh of k-points changes the gradient by 6%.", "At Au2, a coarser mesh of k-points changes the gradient by 12%.", "At Au3, a coarser mesh of k-points changes the gradient by 8%.", "By Löwdin's projections in the DFT code, Au1's d orbitals hold 9.61 electrons, and dxy + dx²−y² − (dxz + dyz)/2 − dz² is +0.01, with z along the axis of Vzz; Au2's d orbitals hold 9.61 electrons, and dxy + dx²−y² − (dxz + dyz)/2 − dz² is +0.01, with z along the axis of Vzz; Au3's d orbitals hold 9.52 electrons, and dxy + dx²−y² − (dxz + dyz)/2 − dz² is +0.02, with z along the axis of Vzz. These counts move charge from anions to cations, so they compare only between sites with like neighbours, and to about 0.03 electron. A positive imbalance makes Vzz more positive, but uneven p orbitals, which aren't counted, often outweigh it.", "The gradient at Au1, Au2 and Au3 is less sure than the known error says. Those of linear gold(I) were 11 to 38% too small, and those of square-planar gold(III) up to 1.9 mm/s off, most of all where the measured one is near zero.", "At Ba, Ge1, Ge2 and Si, a coarser mesh of k-points may change the gradient by up to a quarter, or by 0.04 × 10²¹ V/m² where it is small."]}, "run_times": {"this_property": ["r²SCAN single point with electric field gradients (10 atoms, 1,800 k-points): 1.8 min on 4 vCPUs (Intel Xeon).", "r²SCAN single point with electric field gradients on a coarser k-mesh as a check (10 atoms, 784 k-points): 90 s on 4 vCPUs (Intel Xeon).", "r²SCAN single point (10 atoms, 384 k-points): 52 s on 4 vCPUs (Intel Xeon).", "Together these used 17 vCPU-minutes."]}}